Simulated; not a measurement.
{"fragment": "CH3CHCHC(CH3)O", "formula": "C5H8O", "face": "NiAl(110)", "about": "Part of a network of reactions for the thermal atomic layer deposition of NiAl on itself. The slab was cut from the crystal at rev-vdW-DF2's lattice (a = 2.881 Å), and is 6.2 Å thick, with its lowest 50% of atoms held and Al and Ni outermost. In rev-vdW-DF2 it had the lowest surface energy of 8 endings of 5 low-index faces that aren't polar, each in its smallest cell, at chemical potentials midway between those of the film's equilibria with its two neighbouring solids. In rev-vdW-DF2's tests of this slab with Cl, CO and an adatom, a finer k-mesh than the energies' moved an energy of adsorption by up to 0.02 eV (1.2%), a wider cell (where the site was the same) by 0.01 eV (1.1%), and more held layers by 0.04 eV (2.9%), where the percentages are of those energies' mean size.", "method": "Plane-wave PAW DFT. rev-vdW-DF2 made the structures and vibrations, from starts that learned potentials proposed, and r²SCAN+rVV10, optB88-vdW and RPBE are single points on those structures. optB88-vdW is close kin to rev-vdW-DF2, so their agreement shows little, and RPBE has no dispersion, so it binds large fragments too weakly. A star marks what is adsorbed. Each fragment is alone in its cell on a clean face, where a film that grows is crowded and rough. Energies are electronic, with no zero-point energy unless they say so. The slab is Al32Ni32, with its lowest 32 atoms held, in a cell of 0.94 nm² by 22.5 Å, with a dipole correction. Its k-mesh is 2×2 shifted for structures and 3×3 for energies, which are extrapolated from a Gaussian smearing of 0.2 eV. Each energy had a search for lower electronic states. rev-vdW-DF2's also tested for a magnet, and the other methods have spin only where it found one. Free molecules and solids were relaxed in rev-vdW-DF2 too, in cells and meshes of their own, and each method has one cutoff for them and the slab. Atoms count as bonded within 1.22 times the sum of their covalent radii plus 0.1 Å, and hollows of different stacking aren't told apart. Wavenumbers are with the slab held still, so by the reduced mass the stretch of a bond to one of its atoms is too low, by up to about half where that atom is much the lighter.", "search": "The learned potential PET-MAD relaxed 112 starts, which were made by docking it at random sites. It then tried 96 changes to the lowest. Another learned potential relaxed 144 more starts. DFT relaxed 5 of the proposed structures.", "known_errors": ["Against 9 binding energies of H, O and small molecules on Ru, Rh and Ir, derived from measurements, the mean absolute error was 0.33 eV (29% of the mean size) in rev-vdW-DF2, 0.49 (43%) in r²SCAN+rVV10, 0.33 (29%) in optB88-vdW and 0.29 (25%) in RPBE. In rev-vdW-DF2, all of them were too strong. RPBE's error is mostly that of NH₃ and two alkanes, which it binds too weakly or not at all. In rev-vdW-DF2, 7 differences between them of over 0.2 eV (0.61 on average) were 25% off, and 100% had the right sign. So rev-vdW-DF2 missed our pass mark (0.2 eV and 25%, with differences under 50% off and 85% right in sign). Trends between faces are barely tested. No measured case had a halogen, a precursor or a large ligand, or was on Mo or a compound.", "A random 75 early fragments were searched again, about three times as hard and from another seed. In rev-vdW-DF2 that found a state over 0.1 eV lower (3% of a mean formation energy) in 6 of them, by at most 0.8 eV. The larger ones among them had had about 50 to 65 starts on PET-MAD, where later ones have 112."], "first_starts_that_became_something_else_on_PET-MAD": {"CH3CHCC(CH3)O* + H*": 1}, "adsorption_energy_eV": {"reaction": "CH3CHCHC(CH3)O(g) → CH3CHCHC(CH3)O*", "rev-vdW-DF2": -1.34, "r²SCAN+rVV10": -1.58, "optB88-vdW": -1.33, "RPBE": 0.26, "range": "1.84 eV, 163% of their mean size (0.25 eV without RPBE)", "signs": "differ, but only by RPBE's"}, "formation_energy_eV": {"reaction": "5 CH4(g) + H2O(g) → CH3CHCHC(CH3)O* + 7 H2(g)", "rev-vdW-DF2": 4.06, "r²SCAN+rVV10": 4.5, "optB88-vdW": 3.97, "RPBE": 6.22, "range": "2.25 eV, 48% of their mean size (0.53 eV without RPBE)", "signs": "agree"}, "desorption": {"about": "Whole, by detailed balance with an ideal gas, assuming that every collision sticks with no barrier, on 15 sites a nm². It may react sooner. The adsorbate's atoms vibrate harmonically on a rigid slab, with imaginary modes and those under 50 cm⁻¹ raised to that, which understates the entropy of what is loosely bound.", "°C": [200, 300, 400], "rev-vdW-DF2_zero_point_change_on_adsorbing_eV": 0.01, "free_energy_of_adsorption_at_10_Pa_eV": {"rev-vdW-DF2": [0.15, 0.45, 0.76], "r²SCAN+rVV10": [-0.09, 0.22, 0.52], "optB88-vdW": [0.16, 0.47, 0.77]}, "log10_rate_constant_per_s": {"rev-vdW-DF2": [5.5, 7.9, 9.6], "r²SCAN+rVV10": [2.9, 5.8, 7.8], "optB88-vdW": [5.6, 8.0, 9.6], "range": [2.7, 2.2, 1.8]}, "unbound_at_this_structure_or_too_weakly_bound_for_a_rate_in": ["RPBE"]}, "in_rev-vdW-DF2": {"bonded": "C to 1 Ni (×3); O to 2 Al", "bonds_to_the_slab_Å": {"C5–Ni(s)": [2.09], "C7–Ni(s)": [2.22], "C9–Ni(s)": [1.97], "O14–Al(s)": [1.91, 2.05]}, "own_bonds_Å": {"C1–C5": 1.52, "C5–C7": 1.42, "C7–C9": 1.47, "C9–C10": 1.51, "C9–O14": 1.44}, "bader_charge_e": -1.23, "bader_charges_e": {"C1": 0.04, "C5": -0.15, "C7": -0.15, "C9": 0.31, "C10": 0.03, "O14": -1.37}, "work_function_eV": {"clean": 4.89, "with_it": 4.11}, "d_band_centre_of_the_bonded_atoms_when_clean_eV": -1.53, "largest_move_of_a_slab_atom_Å": 0.32, "wavenumbers_cm-1": "69 99 150 182 200 224 228 253 280 306 360 388 459 545 632 741 840 883 931 956 1009 1015 1040 1100 1167 1202 1274 1347 1359 1406 1419 1422 1424 1440 2895 2906 2957 2975 2975 2986 3002 3009", "poses_and_their_eV_above_it_on_the_structures_mesh": [["C to 1 Ni (×3); O to 2 Al", 0.0], ["C to 1 Al; C to 1 Ni (×2); O to 1 Al", 0.0], ["C to 1 Al; C to 1 Ni (×2); O to 1 Al", 0.02], ["C to 1 Al and 1 Ni; C to 1 Ni; O to 1 Al", 0.11]], "structure_Å": "C1 0.00 0.00 2.97; H2 0.19 1.06 2.74; H3 0.95 -0.54 2.84; H4 -0.29 -0.07 4.03; C5 -1.10 -0.59 2.11; H6 -2.07 -0.11 2.25; C7 -1.15 -2.01 1.94; H8 -0.30 -2.58 2.35; C9 -2.35 -2.82 1.73; C10 -2.65 -3.81 2.84; H11 -3.48 -4.48 2.56; H12 -2.92 -3.27 3.76; H13 -1.77 -4.44 3.04; O14 -3.51 -2.04 1.40; Ni(s) -0.62 -0.89 0.09; Ni(s) -1.98 -3.41 -0.11; Al(s) -3.18 -0.79 -0.01; Al(s) -4.66 -3.13 0.10"}, "run_times": ["a search for a fragment's poses with the learned potential PET-MAD (78 atoms): 542 s on 16 vCPUs (AMD EPYC).", "relaxations with a learned potential, and not DFT (78 atoms): 25 s on one shared H100.", "rev-vdW-DF2 relaxation of a slab, 6 runs (64 to 78 atoms): 23 to 195 s each on 16 vCPUs (AMD EPYC).", "rev-vdW-DF2 single point on a slab, with a search for lower electronic states, 4 runs (64 to 78 atoms): 11 to 219 s each on 16 vCPUs (AMD EPYC).", "r²SCAN+rVV10 single point on a slab, with a search for lower electronic states, 2 runs (64 to 78 atoms): 71 to 112 s each on 16 vCPUs (AMD EPYC).", "optB88-vdW single point on a slab, with a search for lower electronic states, 2 runs (64 to 78 atoms): 18 to 53 s each on 16 vCPUs (AMD EPYC).", "RPBE single point on a slab, with a search for lower electronic states, 2 runs (64 to 78 atoms): 17 to 34 s each on 16 vCPUs (AMD EPYC).", "rev-vdW-DF2 force constants of an adsorbate by finite differences in the DFT code, 3 runs (78 atoms): 317 to 435 s each on 16 vCPUs (AMD EPYC)."]}